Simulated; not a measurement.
{"formula": "LaRu2Ga2B", "space_group": "P4/mmm", "property": "electric field gradients and quadrupole couplings", "method": {"name": "r²SCAN", "program": "dft", "known_error": "In our tests on 74 crystals, 83 quadrupole couplings of various elements lay typically 10% from the measured ones, and within 25% four times in five, though small ones can be far off."}, "notes": ["The gradients are for atoms at rest. Vzz is the tensor's principal value of largest size. A coupling is the size of eQVzz/h, for the isotope's tabulated quadrupole moment Q (Stone, IAEA, INDC(NDS)-0833, 2021)."], "caution": "Some of these results are doubtful; see the notes after them.", "values": {"sites": {"La": {"Vzz_1e21_V_per_m2": -14.7, "asymmetry": 0.0, "isotope": "139La", "quadrupole_coupling_size_MHz": 73.3, "highest_NQR_line_MHz": 15.7}, "Ru": {"Vzz_1e21_V_per_m2": -7.15, "asymmetry": 0.11, "isotope": "101Ru", "quadrupole_coupling_size_MHz": 79.5, "highest_NQR_line_MHz": 23.8}, "Ga": {"Vzz_1e21_V_per_m2": -0.22, "asymmetry": 0.0, "Vzz_axis": "along c (towards a neighbouring Ga)", "isotope": "69Ga", "quadrupole_coupling_size_MHz": 0.892, "highest_NQR_line_MHz": 0.446}, "B": {"Vzz_1e21_V_per_m2": 1.69, "asymmetry": 0.0, "isotope": "11B", "quadrupole_coupling_size_MHz": 1.66, "highest_NQR_line_MHz": 0.83}}}, "structure": {"cell": {"a": 4.197, "c": 5.629}, "sites": [["La", "1a", 0, 0, 0], ["Ru", "2e", 0, 0.5, 0.5], ["Ga", "2h", 0.5, 0.5, 0.2373], ["B", "1b", 0, 0, 0.5]], "relaxed_in": "r²SCAN", "starting_structure": "a calculated one from the Alexandria database"}, "ground_state": {"method": "r²SCAN", "program": "dft", "energy_above_hull_meV_per_atom": 0, "magnetic_order": "none"}, "notes_on_the_results": {"notes": ["At Ga, a coarser mesh of k-points changes the gradient by 10%.", "By Löwdin's projections, Ga's p orbital along the axis of Vzz holds 0.73 electrons, and the two across it 0.73 each on average. These counts move charge from anions to cations, so they compare only between sites with like neighbours, and to about 0.03 electron. In our tests an imbalance of under 0.2 electron followed the gradient poorly.", "At La, Ru and B, a coarser mesh of k-points may change the gradient by up to a quarter, or by 0.04 × 10²¹ V/m² where it is small."]}, "run_times": {"this_property": ["r²SCAN single point with electric field gradients (6 atoms, 3,920 k-points): 9 s on 16 vCPUs (AMD EPYC).", "r²SCAN single point with electric field gradients (6 atoms, 1,936 k-points): 18 s on 4 vCPUs (AMD EPYC).", "r²SCAN single point (6 atoms, 864 k-points): 17 s on 4 vCPUs (AMD EPYC).", "Together these used 4.7 vCPU-minutes."]}}